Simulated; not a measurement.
{"formula": "RbBa2P5O15", "space_group": "Pc", "property": "an insulator's band gap by Slater's half-occupation idea, a semilocal stand-in for GW", "method": {"name": "the DFT-1/2 method, starting from the crystal as relaxed in r²SCAN", "program": "VASP 6.6.1; Quantum ESPRESSO 7.5 for the free atoms' tabulated potentials", "run_in": "PBEsol-1/2", "in_general": "Ferreira, Marques and Teles's method (2008) adds to PBEsol the change in an atom's potential on losing half an electron, cut off to give the widest gap. It is self-consistent, without spin–orbit coupling. Against Tran and Blaha's measured gaps (2017), ours average 0.3 eV too wide for 32 semiconductors (at worst 1.0), and too narrow for five wide-gap oxides (0.5), seven wide-gap halides (1.0), and copper(I) oxide and halides (0.9). Quantum ESPRESSO's atomic code gives that change in the potential, and VASP the levels. Our own scripts trim the change, add it to the PAW data, choose the shells and radii, and find the band edges.", "caveats": ["Its base functional and its rule for d shells were kept here partly because the alternatives overshot measured gaps further, and this crystal may have been among those compared."]}, "values": {"band_gap_in_PBEsol-1/2_in_eV": 7.75, "excess_of_the_least_direct_gap_over_the_band_gap_in_PBEsol-1/2_in_eV": 0.05}, "structure": {"cell": {"a": 8.716, "b": 7.334, "c": 13.935, "beta": 128.48}, "sites": [["Rb", "2a", 0, 0.1412, 0.0004], ["Ba", "2a", 0.1829, 0.3402, 0.3788], ["Ba", "2a", 0.5922, 0.3707, 0.2904], ["P", "2a", 0.0921, 0.3933, 0.6082], ["P", "2a", 0.3924, 0.158, 0.985], ["P", "2a", 0.4161, 0.152, 0.7836], ["P", "2a", 0.7601, 0.3456, 0.6195], ["P", "2a", 0.8058, 0.0494, 0.1866], ["O", "2a", 0.1987, 0.455, 0.1986], ["O", "2a", 0.2353, 0.2242, 0.646], ["O", "2a", 0.2953, 0.013, 0.4789], ["O", "2a", 0.3289, 0.2117, 0.8533], ["O", "2a", 0.361, 0.3239, 0.0338], ["O", "2a", 0.4242, 0.049, 0.2773], ["O", "2a", 0.5777, 0.3591, 0.4899], ["O", "2a", 0.5896, 0.2674, 0.8291], ["O", "2a", 0.621, 0.1231, 0.0555], ["O", "2a", 0.7587, 0.1634, 0.6816], ["O", "2a", 0.8112, 0.1244, 0.2882], ["O", "2a", 0.8167, 0.4961, 0.7075], ["O", "2a", 0.9364, 0.2987, 0.616], ["O", "2a", 0.979, 0.0825, 0.1922], ["O", "2a", 0.9947, 0.435, 0.4769]], "relaxed_in": "r²SCAN", "starting_structure": "a measured one from the Crystallography Open Database"}, "notes_on_the_results": {"notes": ["Band gap in PBEsol-1/2, by VASP, on the structure that r²SCAN gave: 7.75 eV, indirect, from the zone-boundary point k = (0, 0.5, 0) to Γ. The least direct gap is 7.81 eV, at Γ. Here k is in the reciprocal axes of the conventional cell.", "In plain PBEsol, the valence top's projection on the atoms' orbitals is 98% O p. Half an electron was taken from O 2p.", "The radius was scanned on a coarser k-mesh, where plain PBEsol gives a gap of 5.30 eV. With O 2p's potential cut off at 1.24, 1.45 and 1.70 Å, the gap is 7.62, 7.74 and 7.24 eV, so 1.38 Å was taken, at the peak of a curve through those.", "With the correction, the projection is 96% O p at the valence top, and 34% P s, 33% O s and 16% O p at the conduction bottom. Only 57% of the bottom projects on the atoms' orbitals, so much of it lies outside their spheres, which those shares don't show.", "Band gap in r²SCAN itself, by our DFT code in the ground state: 6.00 eV, indirect, from the zone-boundary point k = (0.5, 0.5, 0) to Γ."]}, "run_times": {"this_calculation": ["VASP, PBEsol-1/2 ground state and band-edge search, with the coarser runs that choose the correction (46 atoms, 18 k-points): 58 min on 16 vCPUs (AMD EPYC)."]}}